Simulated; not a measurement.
{"formula": "Hg3(AsO4)Br", "space_group": "P2_13", "property": "refractive index and optical absorption", "method": {"name": "r²SCAN by independent particles, moved to HSE06's gap, without excitons, local fields, phonons or spin–orbit coupling", "program": "dft", "known_error": "In our tests on 54 crystals with direct gaps over 1.2 eV, it missed the refractive index measured below the gap by 3% on average, while Abbe numbers were about a quarter too high, and absorption near the edge was often only half the measured."}, "notes": ["If p, d or f levels of Hg form a band edge, spin–orbit coupling mixes them, which can brighten a weak or forbidden transition, though not one that parity forbids.", "The onsets share the error of HSE06's gap. In our tests on 150 semiconductors to which it gave 1 to 4 eV, HSE06 missed the measured gap by 0.3 eV on average, and was up to about 1 eV too narrow in ionic ones.", "Coordinates of k are in the reciprocal axes of the conventional cell.", "The remaining notes are on the crystal's structure and ground state.", "The gap in r²SCAN is typically 20 to 30% too narrow, by our tests."], "caution": "Some of these results are doubtful; see the notes after them.", "structure": {"cell": {"a": 8.528}, "sites": [["Hg", "12b", 0.058, 0.3984, 0.3573], ["As", "4a", 0.4826, 0.4826, 0.4826], ["O", "4a", 0.3689, 0.3689, 0.3689], ["O", "12b", 0.1034, 0.125, 0.3981], ["Br", "4a", 0.7393, 0.7393, 0.7393]], "relaxed_in": "r²SCAN", "starting_structure": "a measured one from the Crystallography Open Database"}, "values": {"refractive_index_at_long_wavelengths": 2.35, "electronic_permittivity": 5.52, "refractive_index_at_589_nm": 2.53, "abbe_number": 8.1, "onset_of_direct_absorption_at_1_per_μm_eV": 3.09, "onset_above_band_gap_eV": 0.08, "onset_of_direct_absorption_at_10_per_μm_eV": 3.18, "direct_absorption_at_589_nm_per_μm": 0, "efficiency_of_an_ideal_solar_cell_0.5_μm_thick_by_direct_absorption_percent": 3.4}, "ground_state": {"method": "r²SCAN", "program": "dft", "energy_above_hull_meV_per_atom": 0, "magnetic_order": "none"}, "notes_on_the_results": {"notes": ["Every transition is moved up by 0.67 eV, which makes the least direct gap 3.09 eV, as in HSE06. The band gap in HSE06 is 3.01 eV, and without phonons nothing is absorbed between the two.", "The transition across r²SCAN's least direct gap, at a point near k = (0.3, 0.23, 0.27), is weak: its Kane energy 2|p|²/m is 0.09 eV, as a mean over polarisations. The first transition at that point whose mean Kane energy is 1 eV or more lies 0.64 eV higher. But absorption is strong just above that gap, so the transition across the least direct gap doesn't describe the edge.", "Up to 10 eV, the mean ε₂, smoothed by 0.1 eV, has peaks of 6.7 at 3.4 eV, 8.4 at 4.3 eV, 3.3 at 6.4 eV and 4.4 at 7.9 eV.", "Sunlight (AM1.5G) offers 1.8 mA/cm² above the band gap of 3.01 eV, of which a film 500 nm thick on a mirror, with no reflection at its front, absorbs 1.4 by direct transitions. With only the radiative loss of a perfect absorber with that gap, a film's efficiency would be 3.4%.", "Spin–orbit coupling, which is left out, narrows the least direct gap by 0.09 eV, and may move the onsets by as much."]}, "run_times": {"this_property": ["HSE06 single point with band energies (36 atoms, 3×3×3 k-mesh, bands at 5 k-points): 74 s on 32 vCPUs (AMD EPYC).", "r²SCAN single point with independent-particle optics (36 atoms, 32 k-points, 336 bands, k·p interpolation between the k-points): 2.4 min on 4 vCPUs (AMD EPYC).", "r²SCAN single point with independent-particle optics (36 atoms, 32 k-points, 1 k-point for the optics, 55 empty bands): 71 s on 4 vCPUs (AMD EPYC).", "Together these used 54 vCPU-minutes."]}}